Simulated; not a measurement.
{"formula": "Zr8Pd3In", "space_group": "P4/mmm", "property": "electric field gradients and quadrupole couplings", "method": {"name": "r²SCAN", "program": "our DFT code", "known_error": "In our tests on 74 crystals, 83 quadrupole couplings of various elements lay typically 10% from the measured ones, and within 25% four times in five, though small ones can be far off."}, "notes": ["The gradients are for atoms at rest. Vzz is the tensor's principal value of largest size. A coupling is the size of eQVzz/h, for the isotope's tabulated quadrupole moment Q (Stone, IAEA, INDC(NDS)-0833, 2021). A site's number counts its element's sites in the structure's order.", "Spin–orbit coupling is left out, which can move the gradients at and beside In. In our tests it moved some heavy elements' by next to nothing, and Bi's in Bi₂Se₃ by over half."], "caution": "Some of these results are doubtful; see the notes after them.", "values": {"sites": {"Zr1": {"Vzz_1e21_V_per_m2": 3.57, "asymmetry": 0.0, "isotope": "91Zr", "quadrupole_coupling_size_MHz": 15.2, "highest_NQR_line_MHz": 4.56}, "Zr2": {"Vzz_1e21_V_per_m2": 2.44, "asymmetry": 0.0, "isotope": "91Zr", "quadrupole_coupling_size_MHz": 10.4, "highest_NQR_line_MHz": 3.11}, "Zr3": {"Vzz_1e21_V_per_m2": 3.44, "asymmetry": 0.0, "isotope": "91Zr", "quadrupole_coupling_size_MHz": 14.6, "highest_NQR_line_MHz": 4.39}, "Zr4": {"Vzz_1e21_V_per_m2": 4.42, "asymmetry": 0.0, "isotope": "91Zr", "quadrupole_coupling_size_MHz": 18.8, "highest_NQR_line_MHz": 5.64}, "Pd1": {"Vzz_1e21_V_per_m2": -6.61, "asymmetry": 0.0, "isotope": "105Pd", "quadrupole_coupling_size_MHz": 105, "highest_NQR_line_MHz": 31.6}, "Pd2": {"Vzz_1e21_V_per_m2": -7.15, "asymmetry": 0.0, "isotope": "105Pd", "quadrupole_coupling_size_MHz": 114, "highest_NQR_line_MHz": 34.2}, "In": {"Vzz_1e21_V_per_m2": -5.87, "asymmetry": 0.0, "Vzz_axis": "along c", "isotope": "115In", "quadrupole_coupling_size_MHz": 110, "highest_NQR_line_MHz": 18.3}}}, "structure": {"cell": {"a": 3.332, "c": 22.417}, "sites": [["Zr", "2g", 0, 0, 0.1657], ["Zr", "2g", 0, 0, 0.3173], ["Zr", "2h", 0.5, 0.5, 0.0755], ["Zr", "2h", 0.5, 0.5, 0.4094], ["Pd", "1a", 0, 0, 0], ["Pd", "2h", 0.5, 0.5, 0.2419], ["In", "1b", 0, 0, 0.5]], "relaxed_in": "r²SCAN", "starting_structure": "a calculated one, made by putting other elements into a structure from the Materials Project or the Crystallography Open Database and relaxing it with the learned potential PET-OMat"}, "ground_state": {"method": "r²SCAN", "program": "our DFT code", "energy_above_hull_meV_per_atom": 24, "magnetic_order": "none"}, "notes_on_the_results": {"notes": ["By Löwdin's projections, In's p orbital along the axis of Vzz holds 0.92 electrons, and the two across it 0.78 each on average. These counts move charge from anions to cations, so they compare only between sites with like neighbours, and to about 0.03 electron. In our tests an imbalance of under 0.2 electron followed the gradient poorly.", "The gradient at Pd1 and Pd2 is what is left of large parts that cancel. In our repeats of gradients over 0.3 × 10²¹ V/m² that passed our other checks, our DFT code's and VASP's sizes differed by over a quarter at 3 of 36 sites of Pd and 12 of 55 of Pt.", "At Zr1, Zr2, Zr3, Zr4, Pd1 and Pd2, a coarser mesh of k-points may change the gradient by up to a quarter, or by 0.04 × 10²¹ V/m² where it is small."]}, "run_times": {"this_property": ["Our DFT code, r²SCAN single point with electric field gradients (12 atoms, 784 k-points): 16 s on 16 vCPUs (AMD EPYC).", "Our DFT code, r²SCAN single point with electric field gradients (12 atoms, 484 k-points): 36 s on 4 vCPUs (Intel Xeon).", "Our DFT code, r²SCAN single point (12 atoms, 484 k-points): 58 s on 4 vCPUs (Intel Xeon).", "Together these used 11 vCPU-minutes."]}}